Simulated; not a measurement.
{"formula": "BaSrGa2Al2", "space_group": "P4mm", "property": "plasma frequency and Fermi velocity", "method": {"name": "r²SCAN", "program": "The DFT code and BoltzTraP2 26.3.1", "known_error": "In our tests on 28 metals, its plasma frequencies missed the measured ones by 13% in the median and were mostly too high, most of all in the magnets Fe and FeSn, at 1.7 and 2.6 times the measured."}, "notes": ["BoltzTraP2 interpolated the bands from 5712 irreducible k-points. The sums over the Fermi surface are at 300 K, without spin–orbit coupling. The plasma frequency is Drude's, unscreened. All electrons are taken to have one mean free path λ, which isn't calculated. Correlations that make electrons heavier are left out."], "structure": {"cell": {"a": 4.441, "c": 8.056}, "sites": [["Ba", "1a", 0, 0, 0], ["Sr", "1b", 0.5, 0.5, 0.3573], ["Ga", "1a", 0, 0, 0.4708], ["Ga", "1b", 0.5, 0.5, 0.8613], ["Al", "2c", 0.5, 0, 0.6677]], "relaxed_in": "r²SCAN", "starting_structure": "a calculated one from the Open Quantum Materials Database"}, "values": {"plasma_frequency_eV": 2.49, "rms_fermi_velocity_1e5_m_per_s": 6.25, "resistivity_times_mean_free_path_1e-16_ohm_m2": 53.7, "lowest_plasma_frequency_eV": 0.91, "highest_plasma_frequency_eV": 2.99, "resistivity_times_mean_free_path_along_best_axis_1e-16_ohm_m2": 38.6, "resistivity_times_mean_free_path_along_worst_axis_1e-16_ohm_m2": 250}, "ground_state": {"method": "r²SCAN", "program": "dft", "energy_above_hull_meV_per_atom": 13, "magnetic_order": "none"}, "notes_on_the_results": {"notes": ["The plasma frequency is 2.99 eV in the ab plane and 0.91 along c, with a root mean square of 2.49. On their own k-mesh, these sums have 0.16 states per eV and atom at the Fermi level.", "The resistivity times λ is 38.6 × 10⁻¹⁶ Ω m² in the ab plane and 250 along c, with a harmonic mean of 53.7."]}, "run_times": {"this_property": ["r²SCAN single point with band energies, 2 runs (6 atoms, 294 k-points): 19 s (bands at 60 k-points) and 21 s (bands at 135 k-points) on 4 vCPUs (AMD EPYC).", "r²SCAN single point with band energies, 10 runs (6 atoms, 294 k-points): from 11 s (bands at 320 k-points) to 43 s (bands at 2,856 k-points) on 16 vCPUs, summing to 3.3 min.", "BoltzTraP2, band interpolation and Boltzmann transport, 5 runs (6 atoms, 3 bands): from 2 s (60 irreducible k-points) to 27 s (2,040 irreducible k-points) on 4 vCPUs (AMD EPYC), summing to 41 s.", "BoltzTraP2, band interpolation and Boltzmann transport (6 atoms, 3 bands, 5,712 irreducible k-points): 3.0 min on 32 vCPUs (AMD EPYC).", "Together these used 2.6 vCPU-hours."]}}